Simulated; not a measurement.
{"formula": "SrCuInSe3", "space_group": "P2_1/m", "property": "lattice thermal conductivity", "of": {"temperature_K": 600}, "method": {"name": "the phonons' Boltzmann equation with three-phonon, four-phonon and isotope scattering, and wave-like tunnelling between branches, on forces from r²SCAN+rVV10", "program": "The DFT code, phono3py 4.13 and FourPhonon 1.3, with our own scripts for the force constants", "known_error": "In our tests near 300 K, some in PBEsol, crystals that were too anharmonic for this method or had imaginary modes came out at 0.3 to 4 times the measured value."}, "notes": ["The crystal is taken as perfectly ordered, and any mixing of its elements on one kind of site, as in a solid solution, would usually lower the conductivity, and greatly if their masses differ widely.", "An element's sites are numbered in the order in which the structure lists them.", "Wavevectors q are in the reciprocal axes of the conventional cell.", "The remaining notes are on the crystal's structure and ground state.", "r²SCAN+rVV10 puts Cu's and Ag's filled d levels too high, so such a compound's gap is typically 0.6 to 1.1 eV too narrow, and can close."], "caution": "Some of these results are doubtful; see the notes after them.", "structure": {"cell": {"a": 8.383, "b": 4.06, "c": 8.783, "beta": 103.79}, "sites": [["Sr", "2e", 0.1845, 0.25, 0.2462], ["Cu", "2e", 0.065, 0.25, 0.574], ["In", "2e", 0.6677, 0.25, 0.153], ["Se", "2e", 0.1084, 0.25, 0.8641], ["Se", "2e", 0.5625, 0.25, 0.8388], ["Se", "2e", 0.7683, 0.25, 0.4693]], "relaxed_in": "r²SCAN+rVV10", "starting_structure": "a calculated one from the Open Quantum Materials Database"}, "values": {"conductivity_W_per_m_K": null}, "ground_state": {"method": "r²SCAN+rVV10", "program": "dft", "energy_above_hull_meV_per_atom": 44, "magnetic_order": "none"}, "notes_on_the_results": {"notes": ["The conductivity isn't settled, since in displacements as large as thermal motion's at 600 K the cubic forces are 33.5% of the harmonic ones, and we trust force constants of the lattice at rest only up to 30%. The fitted force constants give no imaginary phonon.", "Its phonons' widths are on average 9.8% of their frequencies, where we trust this perturbation theory only up to 8%. The solution itself came to 0.84 W/(m K), as a mean over directions. That and the figures below may be far off, and count as no values. In our tests, crystals that were too anharmonic mostly came out at 0.4 to 0.9 times their measured conductivities, but CuI at 4 times. The force constants were fitted to the forces in 118 randomly displaced supercells, with Born charges found by perturbation theory with r²SCAN.", "By direction, the solution came to 0.67 W/(m K) along a, 1.04 along b and 0.77 along c, and its principal values are 0.65, 0.82 and 1.04. The lowest lies 19° from a.", "The heat capacity is 1.70 MJ/(m³ K). In displacements as large as classical thermal motion's, the cubic forces are 34% of the harmonic ones. The strongest bonds set that figure, which says little of a loosely held atom. Over all the modes, most of which carry little heat, the phonons' widths are on average 9.8% of their frequencies. Four-phonon collisions make 12% of the scattering of those that carry the heat.", "Half of the heat is carried by phonons below 33 cm⁻¹, and nine tenths below 106, in a spectrum that reaches 215. Half is carried by free paths of over 9.3 nm, in modes that hold 0.66% of the heat capacity. Half is carried by phonons that are faster than 1.9 km/s, and half by those that live longer than 4.7 ps. These medians follow whichever modes still carry the heat, so more scattering can raise them.", "By frequency, in steps of 20 cm⁻¹ from zero, the shares of the heat are 23, 36, 18, 8, 3, 4 and 3%, with 4% above 140. By branch, counted from the lowest at each wavevector, the first 6 carry 26, 23, 23, 4, 3 and 2%, and the other 30 together 18%.", "These are the 8 modes with the largest shares of the heat on this mesh of 735 wavevectors, each with its number of equivalent wavevectors, its frequency, speed and lifetime, and their joint share: branch 2 at q = (0, 0, 1/7), ×2, 12 cm⁻¹, 2.1 km/s, 74 ps, 3.8%; branch 3 at q = (1/7, 0, 0), ×2, 20 cm⁻¹, 3.3 km/s, 24 ps, 3.3%; branch 1 at q = (1/7, 0, 0), ×2, 12 cm⁻¹, 2.2 km/s, 46 ps, 2.8%; branch 3 at q = (0, 1/15, 1/7), ×4, 31 cm⁻¹, 3.8 km/s, 9.0 ps, 2.8%; branch 3 at q = (0, 1/15, 0), ×2, 23 cm⁻¹, 4.1 km/s, 12 ps, 2.4%; branch 3 at q = (1/7, 0, −1/7), ×2, 26 cm⁻¹, 3.6 km/s, 15 ps, 2.4%; branch 3 at q = (0, 0, 1/7), ×2, 22 cm⁻¹, 4.0 km/s, 11 ps, 2.1%; branch 1 at q = (0, 1/15, 0), ×2, 12 cm⁻¹, 2.1 km/s, 35 ps, 1.9%. The modes nearest Γ also stand for the longer waves that the mesh misses, so their shares, and those of the lowest frequencies, depend on the mesh.", "It would be 10% higher without four-phonon scattering, the same with one isotope of each element, and the same by relaxation times. Tunnelling between modes gives 32% of it, or 0.26 W/(m K), which is left out of the shares of the heat above. Our own correction for the longest sound waves, which phono3py's mesh samples poorly, gives 10% of the conductivity. In grains of 100 nm, whose walls scatter every phonon, it is 0.73 W/(m K), or 87% as much. That includes 0.26 W/(m K) of tunnelling, which was calculated again with the walls' scattering added to the modes' widths. Of the heat in those grains, tunnelling aside, half is carried below 39 cm⁻¹ and nine tenths below 115, and the lowest three branches carry 66%. With tunnelling, the conductivity within such a grain is 0.57 W/(m K) along a, 0.96 along b and 0.64 along c. Tunnelling isn't calculated again for the mean values without four-phonon scattering and with one isotope of each element, but is held at 0.26 W/(m K).", "By the fitted force constants, the lowest optical mode at Γ is 45 cm⁻¹, moving the atoms mostly along a, with 44% of its kinetic energy on Se (32% on Se3), 33% on Cu and 14% on Sr; and the lowest mode of the waves that double the cell, at q = (1/2, 0, 1/2), is 24 cm⁻¹, with 51% of its kinetic energy on Se (34% on Se3 and 13% on Se2), 29% on Cu and 18% on In. Under 40 cm⁻¹ the fit can be off by tens of cm⁻¹, and can hide a weak instability. A mode can be low because its atoms are heavy, so these shares needn't show which atom is held most loosely.", "At 600 K its phonons are strongly damped. Heat then also shifts their frequencies, which is left out, and can change the value by a third or more.", "A separate calculation of its harmonic spectrum, by frozen waves, found no imaginary mode at its own wavevectors."]}, "run_times": {"this_property": ["Drawing of randomly displaced supercells: 2 s on 4 vCPUs (AMD EPYC).", "r²SCAN+rVV10 single point, 122 runs: from 7 s (36 atoms, 2×2×2 k-mesh) to 77 s (60 atoms, 2×2×2 k-mesh) on 16 vCPUs, summing to 44 min.", "r²SCAN DFPT permittivity and Born charges with their ground state (12 atoms, 144 k-points, further k-points of its own for the field's response): 5.9 min on 16 vCPUs (Intel Xeon).", "phono3py and FourPhonon, phonon Boltzmann transport with three-phonon scattering and randomly sampled four-phonon processes, after a fit of force constants to given forces (12 atoms, 735 three-phonon q-points): 4.6 min on 16 vCPUs (Intel Xeon).", "Together these used 14 vCPU-hours."]}}